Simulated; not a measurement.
{"formula": "RbKAgBi", "space_group": "Amm2", "property": "refractive index and optical absorption", "method": {"name": "r²SCAN+rVV10 by independent particles, moved to HSE06's gap, without excitons, local fields, phonons or spin–orbit coupling", "program": "dft", "known_error": "In our tests on 54 crystals with direct gaps over 1.2 eV, it missed the refractive index measured below the gap by 3% on average, while Abbe numbers were about a quarter too high, and absorption near the edge was often only half the measured."}, "notes": ["If p, d or f levels of Bi form a band edge, spin–orbit coupling mixes them, which can brighten a weak or forbidden transition, though not one that parity forbids, and can shrink the spread between polarisations.", "The onsets share the error of HSE06's gap. In our tests on 56 compounds of Tl, Pb or Bi, HSE06 without spin–orbit coupling missed the measured gap by 0.5 eV on average, and was usually too wide.", "The remaining notes are on the crystal's structure and ground state.", "The gap in r²SCAN+rVV10 is typically 20 to 30% too narrow, by our tests.", "With spin–orbit coupling a gap in r²SCAN+rVV10 is usually too narrow, so it needn't be nearer the real one than the gap without."], "caution": "Some of these results are doubtful; see the notes after them.", "values": {"refractive_index_at_long_wavelengths": 2.81, "electronic_permittivity": 7.89, "refractive_index_at_589_nm": 4.29, "refractive_index_at_589_nm_by_polarisation": {"along a": 4.34, "along b": 3.45, "along c": 4.95}, "birefringence_at_long_wavelengths": 0.576, "birefringence_at_589_nm": 1.501, "abbe_number": null, "onset_of_direct_absorption_at_1_per_μm_eV": 1.8, "onset_above_band_gap_eV": 0.49, "onset_of_direct_absorption_at_10_per_μm_eV": 2.12, "direct_absorption_at_589_nm_per_μm": 9.1, "efficiency_of_an_ideal_solar_cell_0.5_μm_thick_by_direct_absorption_percent": 18.3}, "structure": {"cell": {"a": 6.416, "b": 10.816, "c": 8.462}, "sites": [["Rb", "4d", 0, 0.1727, 0], ["K", "4e", 0.5, 0.1708, 0.3057], ["Ag", "4c", 0.2485, 0, 0.6495], ["Bi", "2a", 0, 0, 0.3811], ["Bi", "2b", 0.5, 0, 0.916]], "relaxed_in": "r²SCAN+rVV10", "starting_structure": "a calculated one from the Open Quantum Materials Database"}, "ground_state": {"method": "r²SCAN+rVV10", "program": "dft", "energy_above_hull_meV_per_atom": 5, "magnetic_order": "none"}, "notes_on_the_results": {"notes": ["Every transition is moved up by 0.22 eV, which makes the least direct gap 1.47 eV, as in HSE06. The band gap in HSE06 is 1.31 eV, and without phonons nothing is absorbed between the two.", "The transition across r²SCAN+rVV10's least direct gap, at Γ, is forbidden or nearly so: its Kane energy 2|p|²/m is under 0.01 eV. The first transition at that point whose mean Kane energy is 1 eV or more lies 0.31 eV higher.", "Direct absorption that is under 1 per μm, but can still matter in a thick piece, begins at the least direct gap of 1.47 eV.", "Some polarisation reaches 1 per μm at 1.78 eV, and at 1.86 eV all of them do, a spread of 0.08 eV. By axis, it is first reached at 1.81 eV along a, 1.86 eV along b and 1.78 eV along c.", "Up to 8 eV, the mean ε₂, smoothed by 0.1 eV, has peaks of 17 at 2.8 eV and 6.8 at 4.4 eV.", "Light of 589 nm lies above the direct gap, so the index there is the real part of a complex one, which we haven't tested and which can change fast with the wavelength. The mean index doesn't rise from 656 nm to 486, where it is 3.73 and 3.64, so it has no Abbe number.", "Sunlight (AM1.5G) offers 35.6 mA/cm² above the band gap of 1.31 eV, of which a film 500 nm thick on a mirror, with no reflection at its front, absorbs 19.9 by direct transitions. With only the radiative loss of a perfect absorber with that gap, a film's efficiency would be 18.3%.", "Spin–orbit coupling, which is left out, narrows the least direct gap by 0.23 eV, and may move the onsets by as much. The absorption at 589 nm could then be much stronger. A solar cell's efficiency could be far from this one."]}, "run_times": {"this_property": ["HSE06 single point with band energies (8 atoms, 75 k-points, bands at 5 k-points): 31 s on 16 vCPUs (Intel Xeon).", "r²SCAN+rVV10 single point with independent-particle optics (8 atoms, 72 k-points, 36-point k-mesh for the optics, 103 bands, k·p interpolation between the k-points): 51 s on 4 vCPUs (Intel Xeon).", "r²SCAN+rVV10 single point with independent-particle optics (8 atoms, 72 k-points, 1 k-point for the optics, 15 empty bands): 36 s on 4 vCPUs (Intel Xeon).", "Together these used 14 vCPU-minutes."]}}